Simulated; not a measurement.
{"series": "A free film of HfO2 with faces that come from the fluorite cube's {110}, 3 layers of cations thick, at its crystal's own lattice, bare", "what_changes": "the phase and its face", "about": "These values are gathered from the members' own records, and the series may have further members that aren't given here. A pair of members is compared in the methods that have both. The methods disagree on it if two put it in opposite orders, each by more than any stated margin, and it's otherwise too close to tell if one is within that margin. Signs are counted likewise. A percentage is null where the mean size is within the margin. Agreement between methods doesn't show that they're right.", "quantities": [{"quantity": "the mean surface energy of its two faces, in J/m²", "methods_and_checks": ["Single points, in VASP unless another code is named, on r²SCAN+rVV10 structures that the learned potential PET-MAD searched, at 0 K with static nuclei. One-shot HSE06 is HSE06's energy and levels on r²SCAN+rVV10's orbitals, without self-consistency. r²SCAN+rVV10's bare surface energies, as means over Wulff shapes, against 17 measured on oxides, nearly all by calorimetry on powders: 28% off on average (our mark is 25%), and 7 are too large in size; the changes between them are 79% off (mark 50%), and 37 of 49 go the right way. This missed our marks. The measurements disagree too: monoclinic ZrO2 has 3.45 J/m² by its heat of solution (Radha et al., 2009), and 1.93 by that of adsorbing water (Drazin and Castro, 2015). r²SCAN+rVV10's shifts of the outer atoms, against 18 from diffraction on TiO2, Al2O3, MgO and ZnO: 64% off on average (our mark is 40%), and 12 are too large in size; 16 of 18 have the right sign. This missed our marks. A search with twice the effort, from another seed, found a lower form, by over 0.02 J/m², in 0 of 40 bare films that keep their phase. The largest gain was 0.00 J/m², or 0% of their mean surface energy. The records give the forms so found, but a film with no such start may have missed as much."], "members": [{"member": "antipolar orthorhombic (Pbca), (011)", "note": "A film that we count as having left this phase is 0.26 J/m² lower in r²SCAN+rVV10. Any faces with which it leaves its phase are passed over, so its faces needn't be those that it has at other thicknesses. It was cut through a plane of cations, which left at least one face grooved or stepped, with its outer plane only partly filled. Its layers here are equal groups of cations in order of their heights as cut, and one may span two planes. It's so thin that our marks say little about its phase. Its cut leaves two unlike faces.", "r²SCAN+rVV10": 1.947, "r²SCAN": 1.689, "PBEsol": 1.569, "LDA": 1.816, "one-shot HSE06": 1.522, "HSE06": 1.516}, {"member": "antipolar orthorhombic (Pbca), (201)", "note": "A film that we count as having left this phase is 0.35 J/m² lower in r²SCAN+rVV10. Any faces with which it leaves its phase are passed over, so its faces needn't be those that it has at other thicknesses. It was cut through a plane of cations, which left at least one face grooved or stepped, with its outer plane only partly filled. Its layers here are equal groups of cations in order of their heights as cut, and one may span two planes. It's so thin that our marks say little about its phase. Its cut leaves two unlike faces.", "r²SCAN+rVV10": 2.102, "r²SCAN": 1.834, "PBEsol": 1.716, "LDA": 1.989, "one-shot HSE06": 1.65, "HSE06": 1.644}, {"member": "antipolar orthorhombic (Pbca), (210)", "note": "A film that we count as having left this phase is 0.10 J/m² lower in r²SCAN+rVV10. Any faces with which it leaves its phase are passed over, so its faces needn't be those that it has at other thicknesses. It was cut through a plane of cations, which left at least one face grooved or stepped, with its outer plane only partly filled. Its layers here are equal groups of cations in order of their heights as cut, and one may span two planes. It's so thin that our marks say little about its phase.", "r²SCAN+rVV10": 1.946, "r²SCAN": 1.701, "PBEsol": 1.566, "LDA": 1.787, "one-shot HSE06": 1.546, "HSE06": 1.54}, {"member": "cubic (Fm-3m), (110)", "note": "It keeps its phase only while its symmetry is held.", "r²SCAN+rVV10": 2.203, "r²SCAN": 1.962, "PBEsol": 1.849, "LDA": 2.079, "one-shot HSE06": 1.842, "HSE06": 1.837}, {"member": "monoclinic (P2₁/c), (-101)", "note": "It has left its phase, as it was cut."}, {"member": "monoclinic (P2₁/c), (011)", "note": "Its cut leaves two unlike faces.", "r²SCAN+rVV10": 2.092, "r²SCAN": 1.857, "PBEsol": 1.741, "LDA": 1.994, "one-shot HSE06": 1.706, "HSE06": 1.701}, {"member": "monoclinic (P2₁/c), (101)", "note": "It has left its phase, as it was cut."}, {"member": "monoclinic (P2₁/c), (110)", "note": "A film that we count as having left this phase is 0.15 J/m² lower in r²SCAN+rVV10. Any faces with which it leaves its phase are passed over, so its faces needn't be those that it has at other thicknesses. Its cut leaves two unlike faces.", "r²SCAN+rVV10": 2.22, "r²SCAN": 1.994, "PBEsol": 1.874, "LDA": 2.107, "one-shot HSE06": 1.855, "HSE06": 1.849}, {"member": "non-polar orthorhombic (Pbcn), (011)", "note": "A film that we count as having left this phase is 0.40 J/m² lower in r²SCAN+rVV10. Any faces with which it leaves its phase are passed over, so its faces needn't be those that it has at other thicknesses.", "r²SCAN+rVV10": 2.222, "r²SCAN": 2.002, "PBEsol": 1.838, "LDA": 2.064, "one-shot HSE06": 1.848, "HSE06": 1.84}, {"member": "non-polar orthorhombic (Pbcn), (101)", "note": "It has left its phase, as it was cut."}, {"member": "polar orthorhombic (Pca2₁), (011)", "note": "It has left its phase, as it was cut."}, {"member": "polar orthorhombic (Pca2₁), (101)", "note": "It has left its phase, as it was cut."}, {"member": "polar orthorhombic (Pca2₁), (110)", "note": "A film that we count as having left this phase is 0.30 J/m² lower in r²SCAN+rVV10. Any faces with which it leaves its phase are passed over, so its faces needn't be those that it has at other thicknesses. Its cut leaves two unlike faces.", "r²SCAN+rVV10": 2.271, "r²SCAN": 2.03, "PBEsol": 1.902, "LDA": 2.126, "one-shot HSE06": 1.883, "HSE06": 1.877}, {"member": "polar orthorhombic (Pmn2₁), (100)", "note": "A film that we count as having left this phase is 0.40 J/m² lower in r²SCAN+rVV10. Any faces with which it leaves its phase are passed over, so its faces needn't be those that it has at other thicknesses.", "r²SCAN+rVV10": 2.365, "r²SCAN": 2.131, "PBEsol": 2.018, "LDA": 2.26, "one-shot HSE06": 1.999, "HSE06": 1.994}, {"member": "tetragonal (P4₂/nmc), (100)", "note": "It has left its phase, as it was cut."}, {"member": "tetragonal (P4₂/nmc), (112)", "note": "It keeps its phase only while its symmetry is held.", "r²SCAN+rVV10": 2.229, "r²SCAN": 1.979, "PBEsol": 1.859, "LDA": 2.112, "one-shot HSE06": 1.825, "HSE06": 1.821}], "agreement": {"margin": 0.02, "all methods": {"on_each_member's_sign": {"agree": 10, "disagree": 0}, "on_each_pair's_order": {"agree": 35, "disagree": 2, "too_close_to_tell": 8}}, "r²SCAN against r²SCAN+rVV10": {"on_each_member's_sign": {"agree": 10, "disagree": 0}, "on_each_pair's_order": {"agree": 37, "disagree": 0, "too_close_to_tell": 8}, "mean_difference": -0.242, "mean_absolute_difference_as_percent_of_the_mean_size": 11.2, "mean_absolute_difference_in_changes_between_members_as_percent_of_their_mean_size": 10.8}, "PBEsol against r²SCAN+rVV10": {"on_each_member's_sign": {"agree": 10, "disagree": 0}, "on_each_pair's_order": {"agree": 37, "disagree": 0, "too_close_to_tell": 8}, "mean_difference": -0.366, "mean_absolute_difference_as_percent_of_the_mean_size": 17.0, "mean_absolute_difference_in_changes_between_members_as_percent_of_their_mean_size": 11.8}, "LDA against r²SCAN+rVV10": {"on_each_member's_sign": {"agree": 10, "disagree": 0}, "on_each_pair's_order": {"agree": 36, "disagree": 0, "too_close_to_tell": 9}, "mean_difference": -0.126, "mean_absolute_difference_as_percent_of_the_mean_size": 5.8, "mean_absolute_difference_in_changes_between_members_as_percent_of_their_mean_size": 16.1}, "one-shot HSE06 against r²SCAN+rVV10": {"on_each_member's_sign": {"agree": 10, "disagree": 0}, "on_each_pair's_order": {"agree": 37, "disagree": 0, "too_close_to_tell": 8}, "mean_difference": -0.392, "mean_absolute_difference_as_percent_of_the_mean_size": 18.2, "mean_absolute_difference_in_changes_between_members_as_percent_of_their_mean_size": 21.3}, "HSE06 against r²SCAN+rVV10": {"on_each_member's_sign": {"agree": 10, "disagree": 0}, "on_each_pair's_order": {"agree": 37, "disagree": 0, "too_close_to_tell": 8}, "mean_difference": -0.398, "mean_absolute_difference_as_percent_of_the_mean_size": 18.4, "mean_absolute_difference_in_changes_between_members_as_percent_of_their_mean_size": 21.2}}}, {"quantity": "the film's energy over the compound's usual crystal, in meV per cation", "methods_and_checks": ["Single points, in VASP unless another code is named, on r²SCAN+rVV10 structures that the learned potential PET-MAD searched, at 0 K with static nuclei. One-shot HSE06 is HSE06's energy and levels on r²SCAN+rVV10's orbitals, without self-consistency. r²SCAN+rVV10's bare surface energies, as means over Wulff shapes, against 17 measured on oxides, nearly all by calorimetry on powders: 28% off on average (our mark is 25%), and 7 are too large in size; the changes between them are 79% off (mark 50%), and 37 of 49 go the right way. This missed our marks. The measurements disagree too: monoclinic ZrO2 has 3.45 J/m² by its heat of solution (Radha et al., 2009), and 1.93 by that of adsorbing water (Drazin and Castro, 2015). r²SCAN+rVV10's shifts of the outer atoms, against 18 from diffraction on TiO2, Al2O3, MgO and ZnO: 64% off on average (our mark is 40%), and 12 are too large in size; 16 of 18 have the right sign. This missed our marks. A search with twice the effort, from another seed, found a lower form, by over 0.02 J/m², in 0 of 40 bare films that keep their phase. The largest gain was 0.00 J/m², or 0% of their mean surface energy. The records give the forms so found, but a film with no such start may have missed as much."], "members": [{"member": "antipolar orthorhombic (Pbca), (011)", "note": "A film that we count as having left this phase is 0.26 J/m² lower in r²SCAN+rVV10. Any faces with which it leaves its phase are passed over, so its faces needn't be those that it has at other thicknesses. It was cut through a plane of cations, which left at least one face grooved or stepped, with its outer plane only partly filled. Its layers here are equal groups of cations in order of their heights as cut, and one may span two planes. It's so thin that our marks say little about its phase. Its cut leaves two unlike faces.", "r²SCAN+rVV10": 1490.0, "r²SCAN": 1315.4, "PBEsol": 1223.8, "LDA": 1395.9, "one-shot HSE06": 1202.4, "HSE06": 1199.0}, {"member": "antipolar orthorhombic (Pbca), (201)", "note": "A film that we count as having left this phase is 0.35 J/m² lower in r²SCAN+rVV10. Any faces with which it leaves its phase are passed over, so its faces needn't be those that it has at other thicknesses. It was cut through a plane of cations, which left at least one face grooved or stepped, with its outer plane only partly filled. Its layers here are equal groups of cations in order of their heights as cut, and one may span two planes. It's so thin that our marks say little about its phase. Its cut leaves two unlike faces.", "r²SCAN+rVV10": 1641.4, "r²SCAN": 1455.7, "PBEsol": 1362.9, "LDA": 1559.6, "one-shot HSE06": 1326.6, "HSE06": 1323.0}, {"member": "antipolar orthorhombic (Pbca), (210)", "note": "A film that we count as having left this phase is 0.10 J/m² lower in r²SCAN+rVV10. Any faces with which it leaves its phase are passed over, so its faces needn't be those that it has at other thicknesses. It was cut through a plane of cations, which left at least one face grooved or stepped, with its outer plane only partly filled. Its layers here are equal groups of cations in order of their heights as cut, and one may span two planes. It's so thin that our marks say little about its phase.", "r²SCAN+rVV10": 1497.2, "r²SCAN": 1331.7, "PBEsol": 1227.6, "LDA": 1381.8, "one-shot HSE06": 1227.2, "HSE06": 1223.8}, {"member": "cubic (Fm-3m), (110)", "note": "It keeps its phase only while its symmetry is held.", "r²SCAN+rVV10": 1849.5, "r²SCAN": 1699.5, "PBEsol": 1585.1, "LDA": 1719.7, "one-shot HSE06": 1614.7, "HSE06": 1610.3}, {"member": "monoclinic (P2₁/c), (-101)", "note": "It has left its phase, as it was cut.", "r²SCAN+rVV10": 1194.2, "r²SCAN": 1036.6, "PBEsol": 948.2, "LDA": 1092.5, "one-shot HSE06": 930.1, "HSE06": 926.2}, {"member": "monoclinic (P2₁/c), (011)", "note": "Its cut leaves two unlike faces.", "r²SCAN+rVV10": 1622.4, "r²SCAN": 1439.7, "PBEsol": 1350.4, "LDA": 1546.2, "one-shot HSE06": 1323.2, "HSE06": 1319.3}, {"member": "monoclinic (P2₁/c), (101)", "note": "It has left its phase, as it was cut.", "r²SCAN+rVV10": 1299.6, "r²SCAN": 1106.1, "PBEsol": 1038.4, "LDA": 1273.1, "one-shot HSE06": 979.5, "HSE06": 980.2}, {"member": "monoclinic (P2₁/c), (110)", "note": "A film that we count as having left this phase is 0.15 J/m² lower in r²SCAN+rVV10. Any faces with which it leaves its phase are passed over, so its faces needn't be those that it has at other thicknesses. Its cut leaves two unlike faces.", "r²SCAN+rVV10": 1749.6, "r²SCAN": 1571.2, "PBEsol": 1476.3, "LDA": 1660.3, "one-shot HSE06": 1461.5, "HSE06": 1457.2}, {"member": "non-polar orthorhombic (Pbcn), (011)", "note": "A film that we count as having left this phase is 0.40 J/m² lower in r²SCAN+rVV10. Any faces with which it leaves its phase are passed over, so its faces needn't be those that it has at other thicknesses.", "r²SCAN+rVV10": 1870.3, "r²SCAN": 1669.1, "PBEsol": 1580.4, "LDA": 1809.7, "one-shot HSE06": 1520.6, "HSE06": 1514.5}, {"member": "non-polar orthorhombic (Pbcn), (101)", "note": "It has left its phase, as it was cut.", "r²SCAN+rVV10": 1475.6, "r²SCAN": 1271.0, "PBEsol": 1205.4, "LDA": 1444.0, "one-shot HSE06": 1135.6, "HSE06": 1132.4}, {"member": "polar orthorhombic (Pca2₁), (011)", "note": "It has left its phase, as it was cut.", "r²SCAN+rVV10": 1459.2, "r²SCAN": 1278.2, "PBEsol": 1194.9, "LDA": 1394.7, "one-shot HSE06": 1161.6, "HSE06": 1157.5}, {"member": "polar orthorhombic (Pca2₁), (101)", "note": "It has left its phase, as it was cut.", "r²SCAN+rVV10": 1551.4, "r²SCAN": 1378.2, "PBEsol": 1295.5, "LDA": 1479.5, "one-shot HSE06": 1265.4, "HSE06": 1262.9}, {"member": "polar orthorhombic (Pca2₁), (110)", "note": "A film that we count as having left this phase is 0.30 J/m² lower in r²SCAN+rVV10. Any faces with which it leaves its phase are passed over, so its faces needn't be those that it has at other thicknesses. Its cut leaves two unlike faces.", "r²SCAN+rVV10": 1768.3, "r²SCAN": 1602.9, "PBEsol": 1503.4, "LDA": 1662.7, "one-shot HSE06": 1501.4, "HSE06": 1496.9}, {"member": "polar orthorhombic (Pmn2₁), (100)", "note": "A film that we count as having left this phase is 0.40 J/m² lower in r²SCAN+rVV10. Any faces with which it leaves its phase are passed over, so its faces needn't be those that it has at other thicknesses.", "r²SCAN+rVV10": 2022.3, "r²SCAN": 1848.5, "PBEsol": 1747.2, "LDA": 1928.7, "one-shot HSE06": 1752.5, "HSE06": 1747.9}, {"member": "tetragonal (P4₂/nmc), (100)", "note": "It has left its phase, as it was cut.", "r²SCAN+rVV10": 1425.7, "r²SCAN": 1242.6, "PBEsol": 1173.0, "LDA": 1386.2, "one-shot HSE06": 1120.7, "HSE06": 1117.6}, {"member": "tetragonal (P4₂/nmc), (112)", "note": "It keeps its phase only while its symmetry is held.", "r²SCAN+rVV10": 1814.1, "r²SCAN": 1644.6, "PBEsol": 1541.3, "LDA": 1712.3, "one-shot HSE06": 1536.5, "HSE06": 1532.2}], "agreement": {"margin": 3.0, "all methods": {"on_each_member's_sign": {"agree": 16, "disagree": 0}, "on_each_pair's_order": {"agree": 110, "disagree": 8, "too_close_to_tell": 2}}, "r²SCAN against r²SCAN+rVV10": {"on_each_member's_sign": {"agree": 16, "disagree": 0}, "on_each_pair's_order": {"agree": 118, "disagree": 2}, "mean_difference": -177.0, "mean_absolute_difference_as_percent_of_the_mean_size": 11.0, "mean_absolute_difference_in_changes_between_members_as_percent_of_their_mean_size": 6.5}, "PBEsol against r²SCAN+rVV10": {"on_each_member's_sign": {"agree": 16, "disagree": 0}, "on_each_pair's_order": {"agree": 119, "disagree": 1}, "mean_difference": -267.0, "mean_absolute_difference_as_percent_of_the_mean_size": 16.6, "mean_absolute_difference_in_changes_between_members_as_percent_of_their_mean_size": 4.5}, "LDA against r²SCAN+rVV10": {"on_each_member's_sign": {"agree": 16, "disagree": 0}, "on_each_pair's_order": {"agree": 113, "disagree": 5, "too_close_to_tell": 2}, "mean_difference": -80.2, "mean_absolute_difference_as_percent_of_the_mean_size": 5.0, "mean_absolute_difference_in_changes_between_members_as_percent_of_their_mean_size": 13.2}, "one-shot HSE06 against r²SCAN+rVV10": {"on_each_member's_sign": {"agree": 16, "disagree": 0}, "on_each_pair's_order": {"agree": 117, "disagree": 3}, "mean_difference": -292.0, "mean_absolute_difference_as_percent_of_the_mean_size": 18.2, "mean_absolute_difference_in_changes_between_members_as_percent_of_their_mean_size": 13.0}, "HSE06 against r²SCAN+rVV10": {"on_each_member's_sign": {"agree": 16, "disagree": 0}, "on_each_pair's_order": {"agree": 117, "disagree": 3}, "mean_difference": -296.0, "mean_absolute_difference_as_percent_of_the_mean_size": 18.4, "mean_absolute_difference_in_changes_between_members_as_percent_of_their_mean_size": 12.8}}}, {"quantity": "the film's gap, in eV", "methods_and_checks": ["Single points, in VASP unless another code is named, on r²SCAN+rVV10 structures that the learned potential PET-MAD searched, at 0 K with static nuclei. One-shot HSE06 is HSE06's energy and levels on r²SCAN+rVV10's orbitals, without self-consistency. The crystals' ionisation energies in HSE06, one-shot or self-consistent, against 9 from photoemission on oxides and GaN: 7% off on average (our mark is 10%), and 3 are too large in size; the changes between them are 71% off (mark 50%), and 24 of 27 go the right way. This missed our marks. A search with twice the effort, from another seed, found a lower form, by over 0.02 J/m², in 0 of 40 bare films that keep their phase. The largest gain was 0.00 J/m², or 0% of their mean surface energy. The records give the forms so found, but a film with no such start may have missed as much. One-shot gaps are wider than self-consistent ones by 10% in TiO2, 32% in CeO2, and within 5% of them in our other compounds that had both."], "members": [{"member": "antipolar orthorhombic (Pbca), (011)", "note": "A film that we count as having left this phase is 0.26 J/m² lower in r²SCAN+rVV10. Any faces with which it leaves its phase are passed over, so its faces needn't be those that it has at other thicknesses. It was cut through a plane of cations, which left at least one face grooved or stepped, with its outer plane only partly filled. Its layers here are equal groups of cations in order of their heights as cut, and one may span two planes. It's so thin that our marks say little about its phase. Its cut leaves two unlike faces.", "r²SCAN+rVV10": 3.94, "one-shot HSE06": 5.05, "HSE06": 4.93}, {"member": "antipolar orthorhombic (Pbca), (201)", "note": "A film that we count as having left this phase is 0.35 J/m² lower in r²SCAN+rVV10. Any faces with which it leaves its phase are passed over, so its faces needn't be those that it has at other thicknesses. It was cut through a plane of cations, which left at least one face grooved or stepped, with its outer plane only partly filled. Its layers here are equal groups of cations in order of their heights as cut, and one may span two planes. It's so thin that our marks say little about its phase. Its cut leaves two unlike faces.", "r²SCAN+rVV10": 2.77, "one-shot HSE06": 3.9, "HSE06": 3.69}, {"member": "antipolar orthorhombic (Pbca), (210)", "note": "A film that we count as having left this phase is 0.10 J/m² lower in r²SCAN+rVV10. Any faces with which it leaves its phase are passed over, so its faces needn't be those that it has at other thicknesses. It was cut through a plane of cations, which left at least one face grooved or stepped, with its outer plane only partly filled. Its layers here are equal groups of cations in order of their heights as cut, and one may span two planes. It's so thin that our marks say little about its phase.", "r²SCAN+rVV10": 4.28, "one-shot HSE06": 5.4, "HSE06": 5.25}, {"member": "cubic (Fm-3m), (110)", "note": "It keeps its phase only while its symmetry is held.", "r²SCAN+rVV10": 2.65, "one-shot HSE06": 3.68, "HSE06": 3.52}, {"member": "monoclinic (P2₁/c), (-101)", "note": "It has left its phase, as it was cut.", "r²SCAN+rVV10": 4.55, "one-shot HSE06": 5.74, "HSE06": 5.62}, {"member": "monoclinic (P2₁/c), (011)", "note": "Its cut leaves two unlike faces.", "r²SCAN+rVV10": 3.95, "one-shot HSE06": 5.06, "HSE06": 4.92}, {"member": "monoclinic (P2₁/c), (101)", "note": "It has left its phase, as it was cut.", "r²SCAN+rVV10": 5.51, "one-shot HSE06": 6.77, "HSE06": 6.64}, {"member": "monoclinic (P2₁/c), (110)", "note": "A film that we count as having left this phase is 0.15 J/m² lower in r²SCAN+rVV10. Any faces with which it leaves its phase are passed over, so its faces needn't be those that it has at other thicknesses. Its cut leaves two unlike faces.", "r²SCAN+rVV10": 3.55, "one-shot HSE06": 4.5, "HSE06": 4.38}, {"member": "non-polar orthorhombic (Pbcn), (011)", "note": "A film that we count as having left this phase is 0.40 J/m² lower in r²SCAN+rVV10. Any faces with which it leaves its phase are passed over, so its faces needn't be those that it has at other thicknesses.", "r²SCAN+rVV10": 3.68, "one-shot HSE06": 4.74, "HSE06": 4.63}, {"member": "non-polar orthorhombic (Pbcn), (101)", "note": "It has left its phase, as it was cut.", "r²SCAN+rVV10": 4.59, "one-shot HSE06": 5.67, "HSE06": 5.54}, {"member": "polar orthorhombic (Pca2₁), (011)", "note": "It has left its phase, as it was cut.", "r²SCAN+rVV10": 4.39, "one-shot HSE06": 5.44, "HSE06": 5.28}, {"member": "polar orthorhombic (Pca2₁), (101)", "note": "It has left its phase, as it was cut.", "r²SCAN+rVV10": 3.96, "one-shot HSE06": 5.09, "HSE06": 4.97}, {"member": "polar orthorhombic (Pca2₁), (110)", "note": "A film that we count as having left this phase is 0.30 J/m² lower in r²SCAN+rVV10. Any faces with which it leaves its phase are passed over, so its faces needn't be those that it has at other thicknesses. Its cut leaves two unlike faces.", "r²SCAN+rVV10": 3.23, "one-shot HSE06": 4.19, "HSE06": 4.08}, {"member": "polar orthorhombic (Pmn2₁), (100)", "note": "A film that we count as having left this phase is 0.40 J/m² lower in r²SCAN+rVV10. Any faces with which it leaves its phase are passed over, so its faces needn't be those that it has at other thicknesses.", "r²SCAN+rVV10": 2.98, "one-shot HSE06": 4.03, "HSE06": 3.9}, {"member": "tetragonal (P4₂/nmc), (100)", "note": "It has left its phase, as it was cut.", "r²SCAN+rVV10": 4.82, "one-shot HSE06": 5.93, "HSE06": 5.8}, {"member": "tetragonal (P4₂/nmc), (112)", "note": "It keeps its phase only while its symmetry is held.", "r²SCAN+rVV10": 4.0, "one-shot HSE06": 4.98, "HSE06": 4.87}], "agreement": {"margin": 0.05, "all methods": {"on_each_member's_sign": {"agree": 16, "disagree": 0}, "on_each_pair's_order": {"agree": 112, "disagree": 1, "too_close_to_tell": 7}}, "one-shot HSE06 against r²SCAN+rVV10": {"on_each_member's_sign": {"agree": 16, "disagree": 0}, "on_each_pair's_order": {"agree": 112, "disagree": 1, "too_close_to_tell": 7}, "mean_difference": 1.08, "mean_absolute_difference_as_percent_of_the_mean_size": 27.6, "mean_absolute_difference_in_changes_between_members_as_percent_of_their_mean_size": 10.3}, "HSE06 against r²SCAN+rVV10": {"on_each_member's_sign": {"agree": 16, "disagree": 0}, "on_each_pair's_order": {"agree": 112, "disagree": 1, "too_close_to_tell": 7}, "mean_difference": 0.948, "mean_absolute_difference_as_percent_of_the_mean_size": 24.1, "mean_absolute_difference_in_changes_between_members_as_percent_of_their_mean_size": 10.2}}}, {"quantity": "the crystal's ionisation energy through the film's faces, as their mean, in eV", "methods_and_checks": ["Single points, in VASP unless another code is named, on r²SCAN+rVV10 structures that the learned potential PET-MAD searched, at 0 K with static nuclei. One-shot HSE06 is HSE06's energy and levels on r²SCAN+rVV10's orbitals, without self-consistency. The crystals' ionisation energies in HSE06, one-shot or self-consistent, against 9 from photoemission on oxides and GaN: 7% off on average (our mark is 10%), and 3 are too large in size; the changes between them are 71% off (mark 50%), and 24 of 27 go the right way. This missed our marks. A search with twice the effort, from another seed, found a lower form, by over 0.02 J/m², in 0 of 40 bare films that keep their phase. The largest gain was 0.00 J/m², or 0% of their mean surface energy. The records give the forms so found, but a film with no such start may have missed as much. One-shot gaps are wider than self-consistent ones by 10% in TiO2, 32% in CeO2, and within 5% of them in our other compounds that had both."], "members": [{"member": "antipolar orthorhombic (Pbca), (011)", "note": "A film that we count as having left this phase is 0.26 J/m² lower in r²SCAN+rVV10. Any faces with which it leaves its phase are passed over, so its faces needn't be those that it has at other thicknesses. It was cut through a plane of cations, which left at least one face grooved or stepped, with its outer plane only partly filled. Its layers here are equal groups of cations in order of their heights as cut, and one may span two planes. It's so thin that our marks say little about its phase. Its cut leaves two unlike faces.", "r²SCAN+rVV10": 6.78, "one-shot HSE06": 7.54, "HSE06": 7.5}, {"member": "antipolar orthorhombic (Pbca), (201)", "note": "A film that we count as having left this phase is 0.35 J/m² lower in r²SCAN+rVV10. Any faces with which it leaves its phase are passed over, so its faces needn't be those that it has at other thicknesses. It was cut through a plane of cations, which left at least one face grooved or stepped, with its outer plane only partly filled. Its layers here are equal groups of cations in order of their heights as cut, and one may span two planes. It's so thin that our marks say little about its phase. Its cut leaves two unlike faces.", "r²SCAN+rVV10": 7.7, "one-shot HSE06": 8.46, "HSE06": 8.48}, {"member": "antipolar orthorhombic (Pbca), (210)", "note": "A film that we count as having left this phase is 0.10 J/m² lower in r²SCAN+rVV10. Any faces with which it leaves its phase are passed over, so its faces needn't be those that it has at other thicknesses. It was cut through a plane of cations, which left at least one face grooved or stepped, with its outer plane only partly filled. Its layers here are equal groups of cations in order of their heights as cut, and one may span two planes. It's so thin that our marks say little about its phase.", "r²SCAN+rVV10": 6.89, "one-shot HSE06": 7.65, "HSE06": 7.61}, {"member": "cubic (Fm-3m), (110)", "note": "It keeps its phase only while its symmetry is held.", "r²SCAN+rVV10": 5.6, "one-shot HSE06": 6.3, "HSE06": 6.23}, {"member": "monoclinic (P2₁/c), (-101)", "note": "It has left its phase, as it was cut."}, {"member": "monoclinic (P2₁/c), (011)", "note": "Its cut leaves two unlike faces.", "r²SCAN+rVV10": 6.88, "one-shot HSE06": 7.61, "HSE06": 7.58}, {"member": "monoclinic (P2₁/c), (101)", "note": "It has left its phase, as it was cut."}, {"member": "monoclinic (P2₁/c), (110)", "note": "A film that we count as having left this phase is 0.15 J/m² lower in r²SCAN+rVV10. Any faces with which it leaves its phase are passed over, so its faces needn't be those that it has at other thicknesses. Its cut leaves two unlike faces.", "r²SCAN+rVV10": 6.07, "one-shot HSE06": 6.81, "HSE06": 6.74}, {"member": "non-polar orthorhombic (Pbcn), (011)", "note": "A film that we count as having left this phase is 0.40 J/m² lower in r²SCAN+rVV10. Any faces with which it leaves its phase are passed over, so its faces needn't be those that it has at other thicknesses.", "r²SCAN+rVV10": 7.08, "one-shot HSE06": 7.82, "HSE06": 7.79}, {"member": "non-polar orthorhombic (Pbcn), (101)", "note": "It has left its phase, as it was cut."}, {"member": "polar orthorhombic (Pca2₁), (011)", "note": "It has left its phase, as it was cut."}, {"member": "polar orthorhombic (Pca2₁), (101)", "note": "It has left its phase, as it was cut."}, {"member": "polar orthorhombic (Pca2₁), (110)", "note": "A film that we count as having left this phase is 0.30 J/m² lower in r²SCAN+rVV10. Any faces with which it leaves its phase are passed over, so its faces needn't be those that it has at other thicknesses. Its cut leaves two unlike faces.", "r²SCAN+rVV10": 5.95, "one-shot HSE06": 6.7, "HSE06": 6.62}, {"member": "polar orthorhombic (Pmn2₁), (100)", "note": "A film that we count as having left this phase is 0.40 J/m² lower in r²SCAN+rVV10. Any faces with which it leaves its phase are passed over, so its faces needn't be those that it has at other thicknesses.", "r²SCAN+rVV10": 5.99, "one-shot HSE06": 6.74, "HSE06": 6.67}, {"member": "tetragonal (P4₂/nmc), (100)", "note": "It has left its phase, as it was cut."}, {"member": "tetragonal (P4₂/nmc), (112)", "note": "It keeps its phase only while its symmetry is held.", "r²SCAN+rVV10": 6.62, "one-shot HSE06": 7.33, "HSE06": 7.31}], "agreement": {"margin": 0.05, "all methods": {"on_each_member's_sign": {"agree": 10, "disagree": 0}, "on_each_pair's_order": {"agree": 43, "disagree": 0, "too_close_to_tell": 2}}, "one-shot HSE06 against r²SCAN+rVV10": {"on_each_member's_sign": {"agree": 10, "disagree": 0}, "on_each_pair's_order": {"agree": 43, "disagree": 0, "too_close_to_tell": 2}, "mean_difference": 0.74, "mean_absolute_difference_as_percent_of_the_mean_size": 11.3, "mean_absolute_difference_in_changes_between_members_as_percent_of_their_mean_size": 3.2}, "HSE06 against r²SCAN+rVV10": {"on_each_member's_sign": {"agree": 10, "disagree": 0}, "on_each_pair's_order": {"agree": 43, "disagree": 0, "too_close_to_tell": 2}, "mean_difference": 0.697, "mean_absolute_difference_as_percent_of_the_mean_size": 10.6, "mean_absolute_difference_in_changes_between_members_as_percent_of_their_mean_size": 6.0}}}, {"quantity": "the mean surface stress, in N/m", "methods_and_checks": ["Single points, in VASP unless another code is named, on r²SCAN+rVV10 structures that the learned potential PET-MAD searched, at 0 K with static nuclei. One-shot HSE06 is HSE06's energy and levels on r²SCAN+rVV10's orbitals, without self-consistency. It hasn't been checked against measurements. A search with twice the effort, from another seed, found a lower form, by over 0.02 J/m², in 0 of 40 bare films that keep their phase. The largest gain was 0.00 J/m², or 0% of their mean surface energy. The records give the forms so found, but a film with no such start may have missed as much."], "members": [{"member": "antipolar orthorhombic (Pbca), (011)", "note": "A film that we count as having left this phase is 0.26 J/m² lower in r²SCAN+rVV10. Any faces with which it leaves its phase are passed over, so its faces needn't be those that it has at other thicknesses. It was cut through a plane of cations, which left at least one face grooved or stepped, with its outer plane only partly filled. Its layers here are equal groups of cations in order of their heights as cut, and one may span two planes. It's so thin that our marks say little about its phase. Its cut leaves two unlike faces.", "r²SCAN+rVV10": 0.86}, {"member": "antipolar orthorhombic (Pbca), (201)", "note": "A film that we count as having left this phase is 0.35 J/m² lower in r²SCAN+rVV10. Any faces with which it leaves its phase are passed over, so its faces needn't be those that it has at other thicknesses. It was cut through a plane of cations, which left at least one face grooved or stepped, with its outer plane only partly filled. Its layers here are equal groups of cations in order of their heights as cut, and one may span two planes. It's so thin that our marks say little about its phase. Its cut leaves two unlike faces.", "r²SCAN+rVV10": 0.16}, {"member": "antipolar orthorhombic (Pbca), (210)", "note": "A film that we count as having left this phase is 0.10 J/m² lower in r²SCAN+rVV10. Any faces with which it leaves its phase are passed over, so its faces needn't be those that it has at other thicknesses. It was cut through a plane of cations, which left at least one face grooved or stepped, with its outer plane only partly filled. Its layers here are equal groups of cations in order of their heights as cut, and one may span two planes. It's so thin that our marks say little about its phase.", "r²SCAN+rVV10": 0.27}, {"member": "cubic (Fm-3m), (110)", "note": "It keeps its phase only while its symmetry is held.", "r²SCAN+rVV10": 2.88}, {"member": "monoclinic (P2₁/c), (-101)", "note": "It has left its phase, as it was cut."}, {"member": "monoclinic (P2₁/c), (011)", "note": "Its cut leaves two unlike faces.", "r²SCAN+rVV10": 1.97}, {"member": "monoclinic (P2₁/c), (101)", "note": "It has left its phase, as it was cut."}, {"member": "monoclinic (P2₁/c), (110)", "note": "A film that we count as having left this phase is 0.15 J/m² lower in r²SCAN+rVV10. Any faces with which it leaves its phase are passed over, so its faces needn't be those that it has at other thicknesses. Its cut leaves two unlike faces.", "r²SCAN+rVV10": 2.22}, {"member": "non-polar orthorhombic (Pbcn), (011)", "note": "A film that we count as having left this phase is 0.40 J/m² lower in r²SCAN+rVV10. Any faces with which it leaves its phase are passed over, so its faces needn't be those that it has at other thicknesses.", "r²SCAN+rVV10": 0.08}, {"member": "non-polar orthorhombic (Pbcn), (101)", "note": "It has left its phase, as it was cut."}, {"member": "polar orthorhombic (Pca2₁), (011)", "note": "It has left its phase, as it was cut."}, {"member": "polar orthorhombic (Pca2₁), (101)", "note": "It has left its phase, as it was cut."}, {"member": "polar orthorhombic (Pca2₁), (110)", "note": "A film that we count as having left this phase is 0.30 J/m² lower in r²SCAN+rVV10. Any faces with which it leaves its phase are passed over, so its faces needn't be those that it has at other thicknesses. Its cut leaves two unlike faces.", "r²SCAN+rVV10": 1.01}, {"member": "polar orthorhombic (Pmn2₁), (100)", "note": "A film that we count as having left this phase is 0.40 J/m² lower in r²SCAN+rVV10. Any faces with which it leaves its phase are passed over, so its faces needn't be those that it has at other thicknesses.", "r²SCAN+rVV10": 2.25}, {"member": "tetragonal (P4₂/nmc), (100)", "note": "It has left its phase, as it was cut."}, {"member": "tetragonal (P4₂/nmc), (112)", "note": "It keeps its phase only while its symmetry is held.", "r²SCAN+rVV10": 0.55}]}, {"quantity": "the vacuum's level beside the polarisation's negative face, over that beside its positive one, in eV", "methods_and_checks": ["Single points, in VASP unless another code is named, on r²SCAN+rVV10 structures that the learned potential PET-MAD searched, at 0 K with static nuclei. One-shot HSE06 is HSE06's energy and levels on r²SCAN+rVV10's orbitals, without self-consistency. It hasn't been checked against measurements. A search with twice the effort, from another seed, found a lower form, by over 0.02 J/m², in 0 of 40 bare films that keep their phase. The largest gain was 0.00 J/m², or 0% of their mean surface energy. The records give the forms so found, but a film with no such start may have missed as much."], "members": [{"member": "polar orthorhombic (Pca2₁), (011)", "note": "It has left its phase, as it was cut.", "r²SCAN+rVV10": 1.47, "r²SCAN": 1.48, "PBEsol": 1.36, "LDA": 1.34}, {"member": "polar orthorhombic (Pca2₁), (101)", "note": "It has left its phase, as it was cut.", "r²SCAN+rVV10": 0.0, "r²SCAN": 0.0, "PBEsol": 0.0, "LDA": 0.0}], "agreement": {"margin": 0.05, "all methods": {"on_each_member's_sign": {"agree": 1, "disagree": 0, "too_close_to_tell": 1}, "on_each_pair's_order": {"agree": 1, "disagree": 0}}, "r²SCAN against r²SCAN+rVV10": {"on_each_member's_sign": {"agree": 1, "disagree": 0, "too_close_to_tell": 1}, "on_each_pair's_order": {"agree": 1, "disagree": 0}, "mean_difference": 0.005, "mean_absolute_difference_as_percent_of_the_mean_size": 0.7, "mean_absolute_difference_in_changes_between_members_as_percent_of_their_mean_size": 0.7}, "PBEsol against r²SCAN+rVV10": {"on_each_member's_sign": {"agree": 1, "disagree": 0, "too_close_to_tell": 1}, "on_each_pair's_order": {"agree": 1, "disagree": 0}, "mean_difference": -0.055, "mean_absolute_difference_as_percent_of_the_mean_size": 7.5, "mean_absolute_difference_in_changes_between_members_as_percent_of_their_mean_size": 7.5}, "LDA against r²SCAN+rVV10": {"on_each_member's_sign": {"agree": 1, "disagree": 0, "too_close_to_tell": 1}, "on_each_pair's_order": {"agree": 1, "disagree": 0}, "mean_difference": -0.065, "mean_absolute_difference_as_percent_of_the_mean_size": 8.8, "mean_absolute_difference_in_changes_between_members_as_percent_of_their_mean_size": 8.8}}}, {"quantity": "the polar shift in the film's middle, as a percentage of the crystal's", "methods_and_checks": ["Single points, in VASP unless another code is named, on r²SCAN+rVV10 structures that the learned potential PET-MAD searched, at 0 K with static nuclei. One-shot HSE06 is HSE06's energy and levels on r²SCAN+rVV10's orbitals, without self-consistency. It hasn't been checked against measurements. A search with twice the effort, from another seed, found a lower form, by over 0.02 J/m², in 0 of 40 bare films that keep their phase. The largest gain was 0.00 J/m², or 0% of their mean surface energy. The records give the forms so found, but a film with no such start may have missed as much."], "members": [{"member": "polar orthorhombic (Pca2₁), (011)", "note": "It has left its phase, as it was cut."}, {"member": "polar orthorhombic (Pca2₁), (101)", "note": "It has left its phase, as it was cut."}, {"member": "polar orthorhombic (Pca2₁), (110)", "note": "A film that we count as having left this phase is 0.30 J/m² lower in r²SCAN+rVV10. Any faces with which it leaves its phase are passed over, so its faces needn't be those that it has at other thicknesses. Its cut leaves two unlike faces.", "r²SCAN+rVV10": 107.0}, {"member": "polar orthorhombic (Pmn2₁), (100)", "note": "A film that we count as having left this phase is 0.40 J/m² lower in r²SCAN+rVV10. Any faces with which it leaves its phase are passed over, so its faces needn't be those that it has at other thicknesses.", "r²SCAN+rVV10": 115.0}]}]}